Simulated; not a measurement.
{"formula": "MnFePd4", "space_group": "Cmmm", "property": "plasma frequency and Fermi velocity", "method": {"name": "r²SCAN", "program": "The DFT code and BoltzTraP2 26.3.1", "known_error": "In our tests on 28 metals, its plasma frequencies missed the measured ones by 13% in the median and were mostly too high, most of all in the magnets Fe and FeSn, at 1.7 and 2.6 times the measured."}, "notes": ["BoltzTraP2 interpolated the bands from 1421 irreducible k-points. The sums over the Fermi surface are at 300 K, without spin–orbit coupling. The plasma frequency is Drude's, unscreened. All electrons are taken to have one mean free path λ, which isn't calculated. Correlations that make electrons heavier are left out.", "These are the figures of the magnetic order that is given, and can change much with that order.", "The remaining notes are on the crystal's structure and ground state.", "r²SCAN puts the magnetic metals Cr, Fe and Co too low in energy beside many of their compounds, so one that has been made can seem unstable, most of all where that element is among its competing phases.", "r²SCAN can give a metal moments that are too large, or that the real one lacks, and can choose the wrong order."], "caution": "The crystal's structure or ground state is in some doubt; see the notes after the results.", "structure": {"cell": {"a": 4.01, "b": 10.857, "c": 3.998}, "sites": [["Mn", "2a", 0, 0, 0], ["Fe", "2c", 0.5, 0, 0.5], ["Pd", "4i", 0, 0.343, 0], ["Pd", "4j", 0, 0.1575, 0.5]], "relaxed_in": "r²SCAN", "starting_structure": "a calculated one from the Alexandria database"}, "values": {"plasma_frequency_eV": 3.59, "rms_fermi_velocity_1e5_m_per_s": 4.0, "resistivity_times_mean_free_path_1e-16_ohm_m2": 17.5, "lowest_plasma_frequency_eV": 1.73, "highest_plasma_frequency_eV": 4.25, "resistivity_times_mean_free_path_along_best_axis_1e-16_ohm_m2": 12.3, "resistivity_times_mean_free_path_along_worst_axis_1e-16_ohm_m2": 54.9}, "ground_state": {"method": "r²SCAN", "program": "dft", "energy_above_hull_meV_per_atom": 39, "magnetic_order": "antiferromagnetic", "kind_of_order_is_decided_in_this_method": false}, "notes_on_the_results": {"notes": ["The plasma frequency is 4.25 eV along a, 4.19 along c and 1.73 along b, with a root mean square of 3.59. On their own k-mesh, these sums have 0.45 states per eV and atom at the Fermi level.", "The resistivity times λ is 12.3 × 10⁻¹⁶ Ω m² along a, 13.9 along c and 54.9 along b, with a harmonic mean of 17.5.", "The remaining notes are on the crystal's structure and ground state.", "The crystal's relaxation moved far from the starting structure.", "The magnetic order is undecided, since the lowest states are too close to rank with confidence."]}, "run_times": {"this_property": ["r²SCAN single point with band energies, 11 runs (12 atoms, 486 k-points, spin-polarised): from 23 s (bands at 82 k-points) to 60 s (bands at 355 k-points) on 16 vCPUs (AMD EPYC), summing to 7.1 min.", "BoltzTraP2, band interpolation and Boltzmann transport, 4 runs (12 atoms): from 6 s (18 bands, 82 irreducible k-points) to 18 s (20 bands, 1,421 irreducible k-points) on 4 vCPUs (AMD EPYC), summing to 40 s.", "Together these used 1.9 vCPU-hours."]}}